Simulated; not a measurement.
{"material": "amorphous Sr₀.₆Mg₀.₄O₁ on 4H-SiC", "family": "amorphous insulators on GaN and silicon carbide", "design": {"channel": "4H-SiC", "host": "Sr", "guest": "Mg", "share": 0.4, "nitrogen": 0}, "what": "one periodic stack of amorphous Sr₀.₆Mg₀.₄O₁ and 4H-SiC(0001), with two interfaces", "formula": "Mg21Sr31C120H24O64Si120", "method": "Quenched from the melt with the learned potential PET-MAD, and partly relaxed in r²SCAN with the channel's inner planes held. The barriers use this stack's line-up, HSE06 edges for the channel, and dielectric-dependent PBE0 edges for the vibrating glass. The channel is two mirrored halves, whose backs are capped with hydrogen and face each other across a gap.", "check_against_measurements": {"summary": "Barriers for holes were compared with 18 photoemission values from three groups, mostly of simple oxides on GaN. A change of insulator within one group's values was 0.63 eV off, against 1.03 eV for predicting no change, but among the metal oxides alone it was hardly better than predicting no change. Barriers for electrons failed the same check (1.6 eV off, no better than no change), and oxynitrides, the interface's own dipole and the other properties are unchecked.", "properties": {"barrier for holes": {"bar": "missed, with an error in a change of 0.63 eV, where 0.5 was allowed and predicting no change gives 1.03", "least_change_taken_as_resolved": "0.65 eV"}}, "failed": {"barrier for electrons": "an error in a change of 1.63 eV, against a bar of 0.50 and 1.60 for predicting no change"}}, "known_limit": "Against 12 measured cases on GaN and SiC, ten of this method's conduction edges were within about 0.8 eV, as often high as low. MgO's was about 3 eV too low, and that of an oxide of Al and Ti 1.5 eV too high. So a change in the barrier for electrons between insulators was no better than predicting none.", "caveats": ["By our own rule, a cell is partly crystallised if its cations' strongest Bragg peak is over half a perfect crystal's. Glassy ones have 0.15 to 0.4 of it, and some lie between.", "The hybrid's gaps of these glasses can miss those of real films by about 2 eV either way. Silica's is 9.9 eV against a measured 8.9 (Afanas'ev and Stesmans, 2000), and MgO's barriers on GaN are 2.3 eV for holes and 0.1 for electrons, against a measured 1.2 and 2.8 (Supardan and colleagues, 2019)."], "quench_ps": 13.8, "partly_crystallised": false, "strongest_bragg_peak_of_the_cations": 0.208, "barriers_ev": {"electrons": -0.005, "holes": 1.796}, "r2scan_gap_at_one_k_point_ev": 1.725, "largest_force_left_ev_angstrom": 0.122, "structure_from_learned_potential": {"lattice_angstrom": [[9.228, 5.328, 0.0], [-9.228, 5.328, 0.0], [0.0, 0.0, 50.519]], "sites_fractional": [["Si", 0.9964, 0.4997, 0.5434], ["Si", 0.1686, 0.8404, 0.5446], ["Si", 0.9983, 0.9994, 0.5434], ["Si", 0.1672, 0.3362, 0.5425], ["Si", 0.3313, 0.6692, 0.5349], ["Si", 0.3322, 0.1693, 0.5443], ["Si", 0.5007, 0.5106, 0.542], ["Si", 0.6711, 0.841, 0.542], ["Si", 0.4988, 0.0056, 0.5451], ["Si", 0.6659, 0.3394, 0.5443], ["Si", 0.8363, 0.6684, 0.5401], ["Si", 0.8376, 0.1707, 0.5454], ["C", 0.1643, 0.6702, 0.5306], ["C", 0.3345, 0.0045, 0.531], ["C", 0.1662, 0.1681, 0.5306], ["C", 0.3323, 0.5025, 0.529], ["C", 0.5003, 0.8379, 0.5306], ["C", 0.4979, 0.3387, 0.5312], ["C", 0.6682, 0.6724, 0.5291], ["C", 0.8353, 0.0052, 0.5302], ["C", 0.6677, 0.1699, 0.5321], ["C", 0.8327, 0.4995, 0.5294], ["C", 0.0035, 0.8371, 0.5297], ["C", 0.0007, 0.3359, 0.5306], ["Si", 0.1651, 0.6672, 0.4923], ["Si", 0.3336, 0.0015, 0.4934], ["Si", 0.1663, 0.1662, 0.4932], ["Si", 0.3329, 0.4993, 0.4916], ["Si", 0.5009, 0.8352, 0.4922], ["Si", 0.4997, 0.3339, 0.4933], ["Si", 0.6672, 0.6676, 0.4923], ["Si", 0.8343, 0.0014, 0.493], ["Si", 0.6669, 0.1675, 0.4939], ["Si", 0.8327, 0.4987, 0.4926], ["Si", 0.0013, 0.8349, 0.4927], ["Si", 0.999, 0.3327, 0.4932], ["C", 0.1667, 0.5, 0.4803], ["C", 0.3333, 0.8333, 0.4803], ["C", 0.1667, 1.0, 0.4803], ["C", 0.3333, 0.3333, 0.4803], ["C", 0.5, 0.6667, 0.4803], ["C", 0.5, 0.1667, 0.4803], ["C", 0.6667, 0.5, 0.4803], ["C", 0.8333, 0.8333, 0.4803], ["C", 0.6667, 1.0, 0.4803], ["C", 0.8333, 0.3333, 0.4803], ["C", 0.0, 0.6667, 0.4803], ["C", 0.0, 0.1667, 0.4803], ["Si", 0.1667, 0.5, 0.4428], ["Si", 0.3333, 0.8333, 0.4428], ["Si", 0.1667, 1.0, 0.4428], ["Si", 0.3333, 0.3333, 0.4428], ["Si", 0.5, 0.6667, 0.4428], ["Si", 0.5, 0.1667, 0.4428], ["Si", 0.6667, 0.5, 0.4428], ["Si", 0.8333, 0.8333, 0.4428], ["Si", 0.6667, 1.0, 0.4428], ["Si", 0.8333, 0.3333, 0.4428], ["Si", 0.0, 0.6667, 0.4428], ["Si", 0.0, 0.1667, 0.4428], ["C", 0.1667, 0.6667, 0.4303], ["C", 0.3333, 0.0, 0.4303], ["C", 0.1667, 0.1667, 0.4303], ["C", 0.3333, 0.5, 0.4303], ["C", 0.5, 0.8333, 0.4303], ["C", 0.5, 0.3333, 0.4303], ["C", 0.6667, 0.6667, 0.4303], ["C", 0.8333, 0.0, 0.4303], ["C", 0.6667, 0.1667, 0.4303], ["C", 0.8333, 0.5, 0.4303], ["C", 0.0, 0.8333, 0.4303], ["C", 0.0, 0.3333, 0.4303], ["Si", 0.1667, 0.6667, 0.3929], ["Si", 0.3333, 0.0, 0.3929], ["Si", 0.1667, 0.1667, 0.3929], ["Si", 0.3333, 0.5, 0.3929], ["Si", 0.5, 0.8333, 0.3929], ["Si", 0.5, 0.3333, 0.3929], ["Si", 0.6667, 0.6667, 0.3929], ["Si", 0.8333, 0.0, 0.3929], ["Si", 0.6667, 0.1667, 0.3929], ["Si", 0.8333, 0.5, 0.3929], ["Si", 0.0, 0.8333, 0.3929], ["Si", 0.0, 0.3333, 0.3929], ["C", 1.0, 0.5, 0.3806], ["C", 0.1667, 0.8333, 0.3806], ["C", 0.0, 0.0, 0.3806], ["C", 0.1667, 0.3333, 0.3806], ["C", 0.3333, 0.6667, 0.3806], ["C", 0.3333, 0.1667, 0.3806], ["C", 0.5, 0.5, 0.3806], ["C", 0.6667, 0.8333, 0.3806], ["C", 0.5, 1.0, 0.3806], ["C", 0.6667, 0.3333, 0.3806], ["C", 0.8333, 0.6667, 0.3806], ["C", 0.8333, 0.1667, 0.3806], ["Si", 1.0, 0.5, 0.3431], ["Si", 0.1667, 0.8333, 0.3431], ["Si", 0.0, 0.0, 0.3431], ["Si", 0.1667, 0.3333, 0.3431], ["Si", 0.3333, 0.6667, 0.3431], ["Si", 0.3333, 0.1667, 0.3431], ["Si", 0.5, 0.5, 0.3431], ["Si", 0.6667, 0.8333, 0.3431], ["Si", 0.5, 1.0, 0.3431], ["Si", 0.6667, 0.3333, 0.3431], ["Si", 0.8333, 0.6667, 0.3431], ["Si", 0.8333, 0.1667, 0.3431], ["C", 0.1667, 0.6667, 0.3306], ["C", 0.3333, 0.0, 0.3306], ["C", 0.1667, 0.1667, 0.3306], ["C", 0.3333, 0.5, 0.3306], ["C", 0.5, 0.8333, 0.3306], ["C", 0.5, 0.3333, 0.3306], ["C", 0.6667, 0.6667, 0.3306], ["C", 0.8333, 0.0, 0.3306], ["C", 0.6667, 0.1667, 0.3306], ["C", 0.8333, 0.5, 0.3306], ["C", 0.0, 0.8333, 0.3306], ["C", 0.0, 0.3333, 0.3306], ["H", 0.1667, 0.6667, 0.3094], ["H", 0.3333, 0.0, 0.3094], ["H", 0.1667, 0.1667, 0.3094], ["H", 0.3333, 0.5, 0.3094], ["H", 0.5, 0.8333, 0.3094], ["H", 0.5, 0.3333, 0.3094], ["H", 0.6667, 0.6667, 0.3094], ["H", 0.8333, 0.0, 0.3094], ["H", 0.6667, 0.1667, 0.3094], ["H", 0.8333, 0.5, 0.3094], ["H", 0.0, 0.8333, 0.3094], ["H", 0.0, 0.3333, 0.3094], ["Si", 0.9963, 0.4981, 0.9987], ["Si", 0.1662, 0.8327, 0.0069], ["Si", 0.0009, 0.0026, 0.9994], ["Si", 0.1682, 0.3355, 0.9994], ["Si", 0.3334, 0.6665, 0.9973], ["Si", 0.3338, 0.1709, 0.999], ["Si", 0.5056, 0.5055, 0.9996], ["Si", 0.6667, 0.8347, 0.9973], ["Si", 0.4976, 0.9982, 0.0001], ["Si", 0.6654, 0.3335, 0.0002], ["Si", 0.8341, 0.6674, 0.9992], ["Si", 0.8324, 0.1665, 0.0005], ["C", 0.1658, 0.6645, 0.0119], ["C", 0.3325, 0.0025, 0.0125], ["C", 0.1671, 0.1684, 0.0123], ["C", 0.3344, 0.5021, 0.0117], ["C", 0.4984, 0.8318, 0.0116], ["C", 0.4996, 0.3343, 0.0125], ["C", 0.6705, 0.6712, 0.0121], ["C", 0.8334, 0.9997, 0.0121], ["C", 0.6648, 0.1657, 0.0127], ["C", 0.8331, 0.5007, 0.0125], ["C", 0.9999, 0.8351, 0.0124], ["C", 0.001, 0.335, 0.0121], ["Si", 0.1667, 0.6653, 0.0501], ["Si", 0.3339, 0.0013, 0.0505], ["Si", 0.1668, 0.1676, 0.0496], ["Si", 0.3338, 0.5007, 0.0492], ["Si", 0.5002, 0.8325, 0.0491], ["Si", 0.4998, 0.3338, 0.0496], ["Si", 0.6671, 0.6675, 0.0493], ["Si", 0.833, 0.9997, 0.0494], ["Si", 0.6666, 0.1664, 0.0498], ["Si", 0.8328, 0.4998, 0.0496], ["Si", 0.999, 0.8337, 0.0504], ["Si", 0.0001, 0.3335, 0.0495], ["C", 0.1667, 0.5, 0.0622], ["C", 0.3333, 0.8333, 0.0622], ["C", 0.1667, 1.0, 0.0622], ["C", 0.3333, 0.3333, 0.0622], ["C", 0.5, 0.6667, 0.0622], ["C", 0.5, 0.1667, 0.0622], ["C", 0.6667, 0.5, 0.0622], ["C", 0.8333, 0.8333, 0.0622], ["C", 0.6667, 1.0, 0.0622], ["C", 0.8333, 0.3333, 0.0622], ["C", 0.0, 0.6667, 0.0622], ["C", 0.0, 0.1667, 0.0622], ["Si", 0.1667, 0.5, 0.0997], ["Si", 0.3333, 0.8333, 0.0997], ["Si", 0.1667, 1.0, 0.0997], ["Si", 0.3333, 0.3333, 0.0997], ["Si", 0.5, 0.6667, 0.0997], ["Si", 0.5, 0.1667, 0.0997], ["Si", 0.6667, 0.5, 0.0997], ["Si", 0.8333, 0.8333, 0.0997], ["Si", 0.6667, 1.0, 0.0997], ["Si", 0.8333, 0.3333, 0.0997], ["Si", 0.0, 0.6667, 0.0997], ["Si", 0.0, 0.1667, 0.0997], ["C", 0.1667, 0.6667, 0.1122], ["C", 0.3333, 0.0, 0.1122], ["C", 0.1667, 0.1667, 0.1122], ["C", 0.3333, 0.5, 0.1122], ["C", 0.5, 0.8333, 0.1122], ["C", 0.5, 0.3333, 0.1122], ["C", 0.6667, 0.6667, 0.1122], ["C", 0.8333, 0.0, 0.1122], ["C", 0.6667, 0.1667, 0.1122], ["C", 0.8333, 0.5, 0.1122], ["C", 0.0, 0.8333, 0.1122], ["C", 0.0, 0.3333, 0.1122], ["Si", 0.1667, 0.6667, 0.1495], ["Si", 0.3333, 0.0, 0.1495], ["Si", 0.1667, 0.1667, 0.1495], ["Si", 0.3333, 0.5, 0.1495], ["Si", 0.5, 0.8333, 0.1495], ["Si", 0.5, 0.3333, 0.1495], ["Si", 0.6667, 0.6667, 0.1495], ["Si", 0.8333, 0.0, 0.1495], ["Si", 0.6667, 0.1667, 0.1495], ["Si", 0.8333, 0.5, 0.1495], ["Si", 0.0, 0.8333, 0.1495], ["Si", 0.0, 0.3333, 0.1495], ["C", 1.0, 0.5, 0.1619], ["C", 0.1667, 0.8333, 0.1619], ["C", 0.0, 0.0, 0.1619], ["C", 0.1667, 0.3333, 0.1619], ["C", 0.3333, 0.6667, 0.1619], ["C", 0.3333, 0.1667, 0.1619], ["C", 0.5, 0.5, 0.1619], ["C", 0.6667, 0.8333, 0.1619], ["C", 0.5, 1.0, 0.1619], ["C", 0.6667, 0.3333, 0.1619], ["C", 0.8333, 0.6667, 0.1619], ["C", 0.8333, 0.1667, 0.1619], ["Si", 1.0, 0.5, 0.1994], ["Si", 0.1667, 0.8333, 0.1994], ["Si", 0.0, 0.0, 0.1994], ["Si", 0.1667, 0.3333, 0.1994], ["Si", 0.3333, 0.6667, 0.1994], ["Si", 0.3333, 0.1667, 0.1994], ["Si", 0.5, 0.5, 0.1994], ["Si", 0.6667, 0.8333, 0.1994], ["Si", 0.5, 1.0, 0.1994], ["Si", 0.6667, 0.3333, 0.1994], ["Si", 0.8333, 0.6667, 0.1994], ["Si", 0.8333, 0.1667, 0.1994], ["C", 0.1667, 0.6667, 0.2118], ["C", 0.3333, 0.0, 0.2118], ["C", 0.1667, 0.1667, 0.2118], ["C", 0.3333, 0.5, 0.2118], ["C", 0.5, 0.8333, 0.2118], ["C", 0.5, 0.3333, 0.2118], ["C", 0.6667, 0.6667, 0.2118], ["C", 0.8333, 0.0, 0.2118], ["C", 0.6667, 0.1667, 0.2118], ["C", 0.8333, 0.5, 0.2118], ["C", 0.0, 0.8333, 0.2118], ["C", 0.0, 0.3333, 0.2118], ["H", 0.1667, 0.6667, 0.233], ["H", 0.3333, 0.0, 0.233], ["H", 0.1667, 0.1667, 0.233], ["H", 0.3333, 0.5, 0.233], ["H", 0.5, 0.8333, 0.233], ["H", 0.5, 0.3333, 0.233], ["H", 0.6667, 0.6667, 0.233], ["H", 0.8333, 0.0, 0.233], ["H", 0.6667, 0.1667, 0.233], ["H", 0.8333, 0.5, 0.233], ["H", 0.0, 0.8333, 0.233], ["H", 0.0, 0.3333, 0.233], ["Sr", 0.7744, 0.0665, 0.8912], ["O", 0.1263, 0.2045, 0.6278], ["O", 0.2149, 0.1008, 0.8939], ["Mg", 0.1916, 0.2724, 0.8983], ["O", 0.8668, 0.7922, 0.8726], ["O", 0.8495, 0.6726, 0.9674], ["O", 0.252, 0.3128, 0.8201], ["O", 0.8728, 0.5687, 0.832], ["Mg", 0.0841, 0.8149, 0.7606], ["O", 0.2866, 0.4118, 0.7544], ["Sr", 0.4879, 0.8442, 0.935], ["O", 0.9844, 0.4803, 0.7747], ["Mg", 0.9875, 0.1572, 0.951], ["O", 0.2165, 0.4585, 0.8818], ["Mg", 0.3114, 0.3256, 0.7206], ["Sr", 0.6888, 0.3524, 0.6707], ["Mg", 0.6109, 0.1369, 0.8352], ["O", 0.7514, 0.4829, 0.9152], ["O", 0.4786, 0.5984, 0.8493], ["Sr", 0.3129, 0.1883, 0.6675], ["O", 0.4915, 0.9935, 0.5771], ["O", 0.1943, 0.9193, 0.6662], ["O", 0.1467, 0.8667, 0.8503], ["O", 0.2542, 0.6658, 0.6973], ["O", 0.834, 0.6658, 0.5717], ["Sr", 0.3252, 0.9695, 0.6167], ["Mg", 0.74, 0.7409, 0.6594], ["O", 0.8978, 0.3606, 0.6457], ["O", 0.6227, 0.9642, 0.8506], ["O", 0.4288, 0.0582, 0.8127], ["Sr", 0.3478, 0.8214, 0.8376], ["O", 0.5191, 0.3812, 0.7077], ["Sr", 0.083, 0.6534, 0.6649], ["Mg", 0.261, 0.4669, 0.8446], ["Mg", 0.1527, 0.1684, 0.5912], ["O", 0.7738, 0.8297, 0.822], ["O", 0.0082, 0.2208, 0.9156], ["O", 0.6619, 0.8342, 0.9655], ["Mg", 0.6719, 0.7878, 0.8593], ["O", 0.851, 0.1737, 0.5775], ["Sr", 0.0118, 0.9154, 0.6973], ["O", 0.997, 0.9981, 0.5756], ["O", 0.6705, 0.8435, 0.5742], ["Sr", 0.1672, 0.9382, 0.9435], ["Mg", 0.357, 0.5731, 0.6844], ["Sr", 0.2952, 0.125, 0.8443], ["Sr", 0.6858, 0.6218, 0.7147], ["Mg", 0.6912, 0.9579, 0.814], ["Sr", 0.7887, 0.729, 0.7814], ["Sr", 0.5274, 0.2615, 0.9036], ["Sr", 0.6872, 0.1945, 0.6074], ["O", 0.5631, 0.6918, 0.6812], ["Mg", 0.4278, 0.5666, 0.8882], ["Mg", 0.0307, 0.6083, 0.807], ["O", 0.5129, 0.1586, 0.7581], ["O", 0.2651, 0.8248, 0.7542], ["Mg", 0.3544, 0.3515, 0.951], ["Sr", 0.1804, 0.568, 0.7427], ["Mg", 0.6623, 0.1618, 0.9527], ["Sr", 0.4874, 0.3683, 0.6035], ["O", 0.7764, 0.1753, 0.8098], ["Sr", 0.1403, 0.4943, 0.9316], ["Sr", 0.3248, 0.914, 0.7088], ["Sr", 0.3665, 0.2544, 0.7798], ["Mg", 0.9476, 0.7927, 0.8342], ["O", 0.1867, 0.3464, 0.5743], ["O", 0.5839, 0.7614, 0.8987], ["Sr", 0.9824, 0.6739, 0.6041], ["O", 0.6719, 0.3322, 0.968], ["O", 0.236, 0.3657, 0.6883], ["O", 0.5593, 0.2572, 0.8571], ["O", 0.5902, 0.4784, 0.7889], ["Sr", 0.6844, 0.6655, 0.9323], ["O", 0.1909, 0.5649, 0.8198], ["Mg", 0.8284, 0.5, 0.95], ["O", 0.9925, 0.4987, 0.9666], ["O", 0.7299, 0.7127, 0.6225], ["Sr", 0.0366, 0.3124, 0.7989], ["O", 0.5914, 0.9572, 0.628], ["O", 0.4991, 0.5422, 0.5737], ["O", 0.92, 0.7843, 0.7389], ["O", 0.9979, 0.5061, 0.5751], ["O", 0.1683, 0.3297, 0.9666], ["O", 0.8384, 0.6481, 0.6781], ["O", 0.021, 0.7873, 0.7962], ["O", 0.8515, 0.9635, 0.6685], ["Sr", 0.0061, 0.2303, 0.666], ["Sr", 0.0828, 0.4173, 0.6087], ["Mg", 0.0824, 0.8958, 0.8845], ["Sr", 0.924, 0.5845, 0.8806], ["O", 0.4873, 0.0037, 0.9684], ["O", 0.8312, 0.1669, 0.9683], ["O", 0.3923, 0.4099, 0.9145], ["O", 0.6158, 0.0975, 0.9172], ["O", 0.2658, 0.118, 0.7176], ["Sr", 0.7262, 0.3329, 0.7816], ["Mg", 0.4366, 0.968, 0.7776], ["Mg", 0.6872, 0.6842, 0.5867], ["O", 0.1023, 0.7624, 0.9105], ["Sr", 0.4452, 0.7651, 0.5996], ["O", 0.332, 0.1727, 0.9667], ["O", 0.5032, 0.2275, 0.6369], ["O", 0.317, 0.6621, 0.9655], ["O", 0.0065, 0.0029, 0.9672], ["Mg", 0.4942, 0.2048, 0.7225], ["O", 0.5139, 0.8447, 0.7926], ["O", 0.2102, 0.6787, 0.6238], ["Sr", 0.6121, 0.9429, 0.6733], ["O", 0.3237, 0.1668, 0.5771], ["Sr", 0.6237, 0.4837, 0.8368], ["Sr", 0.8345, 0.9808, 0.6123], ["Sr", 0.4226, 0.5915, 0.7953], ["O", 0.1716, 0.8392, 0.5765], ["O", 0.5131, 0.5087, 0.9679], ["O", 0.5596, 0.1179, 0.6956], ["O", 0.6579, 0.3468, 0.5762]]}, "structure_after_r2scan": {"lattice_angstrom": [[9.228, 5.328, 0.0], [-9.228, 5.328, 0.0], [0.0, 0.0, 50.519]], "sites_fractional": [["Si", 0.9969, 0.4974, 0.5429], ["Si", 0.1688, 0.8386, 0.5439], ["Si", 0.997, 0.9967, 0.543], ["Si", 0.1673, 0.3348, 0.5421], ["Si", 0.3317, 0.6676, 0.5345], ["Si", 0.3329, 0.1675, 0.5441], ["Si", 0.4993, 0.5068, 0.5415], ["Si", 0.6709, 0.8387, 0.5419], ["Si", 0.499, 0.0022, 0.5448], ["Si", 0.6652, 0.3385, 0.5445], ["Si", 0.8373, 0.6676, 0.5408], ["Si", 0.8379, 0.169, 0.5451], ["C", 0.1646, 0.6685, 0.5304], ["C", 0.3352, 0.0029, 0.5309], ["C", 0.1661, 0.1662, 0.5306], ["C", 0.3319, 0.5011, 0.5286], ["C", 0.5006, 0.836, 0.5304], ["C", 0.4978, 0.3364, 0.531], ["C", 0.6688, 0.6702, 0.5294], ["C", 0.8345, 0.0034, 0.53], ["C", 0.6678, 0.1691, 0.5324], ["C", 0.8326, 0.4989, 0.5297], ["C", 0.0028, 0.835, 0.5297], ["C", 0.0007, 0.334, 0.5303], ["Si", 0.1653, 0.6668, 0.4921], ["Si", 0.3337, 0.0013, 0.4934], ["Si", 0.1661, 0.1658, 0.4932], ["Si", 0.3328, 0.4992, 0.4914], ["Si", 0.5008, 0.8346, 0.492], ["Si", 0.4998, 0.3334, 0.4933], ["Si", 0.6678, 0.6673, 0.4925], ["Si", 0.8342, 0.001, 0.493], ["Si", 0.6669, 0.1675, 0.494], ["Si", 0.8325, 0.4986, 0.4928], ["Si", 0.0011, 0.8344, 0.4928], ["Si", 0.9989, 0.3323, 0.4931], ["C", 0.1667, 0.5, 0.4803], ["C", 0.3333, 0.8333, 0.4803], ["C", 0.1667, 1.0, 0.4803], ["C", 0.3333, 0.3333, 0.4803], ["C", 0.5, 0.6667, 0.4803], ["C", 0.5, 0.1667, 0.4803], ["C", 0.6667, 0.5, 0.4803], ["C", 0.8333, 0.8333, 0.4803], ["C", 0.6667, 1.0, 0.4803], ["C", 0.8333, 0.3333, 0.4803], ["C", 0.0, 0.6667, 0.4803], ["C", 0.0, 0.1667, 0.4803], ["Si", 0.1667, 0.5, 0.4428], ["Si", 0.3333, 0.8333, 0.4428], ["Si", 0.1667, 1.0, 0.4428], ["Si", 0.3333, 0.3333, 0.4428], ["Si", 0.5, 0.6667, 0.4428], ["Si", 0.5, 0.1667, 0.4428], ["Si", 0.6667, 0.5, 0.4428], ["Si", 0.8333, 0.8333, 0.4428], ["Si", 0.6667, 1.0, 0.4428], ["Si", 0.8333, 0.3333, 0.4428], ["Si", 0.0, 0.6667, 0.4428], ["Si", 0.0, 0.1667, 0.4428], ["C", 0.1667, 0.6667, 0.4303], ["C", 0.3333, 0.0, 0.4303], ["C", 0.1667, 0.1667, 0.4303], ["C", 0.3333, 0.5, 0.4303], ["C", 0.5, 0.8333, 0.4303], ["C", 0.5, 0.3333, 0.4303], ["C", 0.6667, 0.6667, 0.4303], ["C", 0.8333, 0.0, 0.4303], ["C", 0.6667, 0.1667, 0.4303], ["C", 0.8333, 0.5, 0.4303], ["C", 0.0, 0.8333, 0.4303], ["C", 0.0, 0.3333, 0.4303], ["Si", 0.1667, 0.6667, 0.3929], ["Si", 0.3333, 0.0, 0.3929], ["Si", 0.1667, 0.1667, 0.3929], ["Si", 0.3333, 0.5, 0.3929], ["Si", 0.5, 0.8333, 0.3929], ["Si", 0.5, 0.3333, 0.3929], ["Si", 0.6667, 0.6667, 0.3929], ["Si", 0.8333, 0.0, 0.3929], ["Si", 0.6667, 0.1667, 0.3929], ["Si", 0.8333, 0.5, 0.3929], ["Si", 0.0, 0.8333, 0.3929], ["Si", 0.0, 0.3333, 0.3929], ["C", 1.0, 0.5, 0.3806], ["C", 0.1667, 0.8333, 0.3806], ["C", 0.0, 0.0, 0.3806], ["C", 0.1667, 0.3333, 0.3806], ["C", 0.3333, 0.6667, 0.3806], ["C", 0.3333, 0.1667, 0.3806], ["C", 0.5, 0.5, 0.3806], ["C", 0.6667, 0.8333, 0.3806], ["C", 0.5, 1.0, 0.3806], ["C", 0.6667, 0.3333, 0.3806], ["C", 0.8333, 0.6667, 0.3806], ["C", 0.8333, 0.1667, 0.3806], ["Si", 1.0, 0.5, 0.3431], ["Si", 0.1667, 0.8333, 0.3431], ["Si", 0.0, 0.0, 0.3431], ["Si", 0.1667, 0.3333, 0.3431], ["Si", 0.3333, 0.6667, 0.3431], ["Si", 0.3333, 0.1667, 0.3431], ["Si", 0.5, 0.5, 0.3431], ["Si", 0.6667, 0.8333, 0.3431], ["Si", 0.5, 1.0, 0.3431], ["Si", 0.6667, 0.3333, 0.3431], ["Si", 0.8333, 0.6667, 0.3431], ["Si", 0.8333, 0.1667, 0.3431], ["C", 0.1667, 0.6667, 0.3306], ["C", 0.3333, 0.0, 0.3306], ["C", 0.1667, 0.1667, 0.3306], ["C", 0.3333, 0.5, 0.3306], ["C", 0.5, 0.8333, 0.3306], ["C", 0.5, 0.3333, 0.3306], ["C", 0.6667, 0.6667, 0.3306], ["C", 0.8333, 0.0, 0.3306], ["C", 0.6667, 0.1667, 0.3306], ["C", 0.8333, 0.5, 0.3306], ["C", 0.0, 0.8333, 0.3306], ["C", 0.0, 0.3333, 0.3306], ["H", 0.1667, 0.6667, 0.3094], ["H", 0.3333, 0.0, 0.3094], ["H", 0.1667, 0.1667, 0.3094], ["H", 0.3333, 0.5, 0.3094], ["H", 0.5, 0.8333, 0.3094], ["H", 0.5, 0.3333, 0.3094], ["H", 0.6667, 0.6667, 0.3094], ["H", 0.8333, 0.0, 0.3094], ["H", 0.6667, 0.1667, 0.3094], ["H", 0.8333, 0.5, 0.3094], ["H", 0.0, 0.8333, 0.3094], ["H", 0.0, 0.3333, 0.3094], ["Si", 0.9957, 0.496, 0.9989], ["Si", 0.166, 0.8302, 0.0094], ["Si", 0.9994, 0.001, 0.9997], ["Si", 0.1674, 0.3332, 0.9996], ["Si", 0.3326, 0.6649, 0.9978], ["Si", 0.3312, 0.1666, 0.9991], ["Si", 0.5036, 0.5021, 0.9995], ["Si", 0.6659, 0.8323, 0.9974], ["Si", 0.4973, 0.9959, 0.0002], ["Si", 0.6639, 0.3309, 0.0001], ["Si", 0.8342, 0.6651, 0.9992], ["Si", 0.8318, 0.1648, 0.0002], ["C", 0.1648, 0.6621, 0.0122], ["C", 0.3322, 1.0, 0.0128], ["C", 0.166, 0.1663, 0.0125], ["C", 0.3338, 0.5004, 0.0116], ["C", 0.4982, 0.8301, 0.0116], ["C", 0.4981, 0.3315, 0.0122], ["C", 0.6697, 0.6685, 0.0118], ["C", 0.8321, 0.998, 0.012], ["C", 0.6644, 0.1642, 0.0126], ["C", 0.8321, 0.4985, 0.0123], ["C", 0.9993, 0.8331, 0.0125], ["C", 0.0002, 0.333, 0.012], ["Si", 0.1664, 0.6645, 0.0505], ["Si", 0.3341, 0.0013, 0.0508], ["Si", 0.1666, 0.1675, 0.0496], ["Si", 0.3339, 0.5003, 0.0492], ["Si", 0.5005, 0.8322, 0.0491], ["Si", 0.4994, 0.3333, 0.0495], ["Si", 0.6669, 0.6668, 0.0491], ["Si", 0.8328, 0.9997, 0.0493], ["Si", 0.6667, 0.166, 0.0497], ["Si", 0.8323, 0.499, 0.0495], ["Si", 0.9986, 0.8334, 0.0507], ["Si", 0.9997, 0.3329, 0.0494], ["C", 0.1667, 0.5, 0.0622], ["C", 0.3333, 0.8333, 0.0622], ["C", 0.1667, 1.0, 0.0622], ["C", 0.3333, 0.3333, 0.0622], ["C", 0.5, 0.6667, 0.0622], ["C", 0.5, 0.1667, 0.0622], ["C", 0.6667, 0.5, 0.0622], ["C", 0.8333, 0.8333, 0.0622], ["C", 0.6667, 1.0, 0.0622], ["C", 0.8333, 0.3333, 0.0622], ["C", 0.0, 0.6667, 0.0622], ["C", 0.0, 0.1667, 0.0622], ["Si", 0.1667, 0.5, 0.0997], ["Si", 0.3333, 0.8333, 0.0997], ["Si", 0.1667, 1.0, 0.0997], ["Si", 0.3333, 0.3333, 0.0997], ["Si", 0.5, 0.6667, 0.0997], ["Si", 0.5, 0.1667, 0.0997], ["Si", 0.6667, 0.5, 0.0997], ["Si", 0.8333, 0.8333, 0.0997], ["Si", 0.6667, 1.0, 0.0997], ["Si", 0.8333, 0.3333, 0.0997], ["Si", 0.0, 0.6667, 0.0997], ["Si", 0.0, 0.1667, 0.0997], ["C", 0.1667, 0.6667, 0.1122], ["C", 0.3333, 0.0, 0.1122], ["C", 0.1667, 0.1667, 0.1122], ["C", 0.3333, 0.5, 0.1122], ["C", 0.5, 0.8333, 0.1122], ["C", 0.5, 0.3333, 0.1122], ["C", 0.6667, 0.6667, 0.1122], ["C", 0.8333, 0.0, 0.1122], ["C", 0.6667, 0.1667, 0.1122], ["C", 0.8333, 0.5, 0.1122], ["C", 0.0, 0.8333, 0.1122], ["C", 0.0, 0.3333, 0.1122], ["Si", 0.1667, 0.6667, 0.1495], ["Si", 0.3333, 0.0, 0.1495], ["Si", 0.1667, 0.1667, 0.1495], ["Si", 0.3333, 0.5, 0.1495], ["Si", 0.5, 0.8333, 0.1495], ["Si", 0.5, 0.3333, 0.1495], ["Si", 0.6667, 0.6667, 0.1495], ["Si", 0.8333, 0.0, 0.1495], ["Si", 0.6667, 0.1667, 0.1495], ["Si", 0.8333, 0.5, 0.1495], ["Si", 0.0, 0.8333, 0.1495], ["Si", 0.0, 0.3333, 0.1495], ["C", 1.0, 0.5, 0.1619], ["C", 0.1667, 0.8333, 0.1619], ["C", 0.0, 0.0, 0.1619], ["C", 0.1667, 0.3333, 0.1619], ["C", 0.3333, 0.6667, 0.1619], ["C", 0.3333, 0.1667, 0.1619], ["C", 0.5, 0.5, 0.1619], ["C", 0.6667, 0.8333, 0.1619], ["C", 0.5, 1.0, 0.1619], ["C", 0.6667, 0.3333, 0.1619], ["C", 0.8333, 0.6667, 0.1619], ["C", 0.8333, 0.1667, 0.1619], ["Si", 1.0, 0.5, 0.1994], ["Si", 0.1667, 0.8333, 0.1994], ["Si", 0.0, 0.0, 0.1994], ["Si", 0.1667, 0.3333, 0.1994], ["Si", 0.3333, 0.6667, 0.1994], ["Si", 0.3333, 0.1667, 0.1994], ["Si", 0.5, 0.5, 0.1994], ["Si", 0.6667, 0.8333, 0.1994], ["Si", 0.5, 1.0, 0.1994], ["Si", 0.6667, 0.3333, 0.1994], ["Si", 0.8333, 0.6667, 0.1994], ["Si", 0.8333, 0.1667, 0.1994], ["C", 0.1667, 0.6667, 0.2118], ["C", 0.3333, 0.0, 0.2118], ["C", 0.1667, 0.1667, 0.2118], ["C", 0.3333, 0.5, 0.2118], ["C", 0.5, 0.8333, 0.2118], ["C", 0.5, 0.3333, 0.2118], ["C", 0.6667, 0.6667, 0.2118], ["C", 0.8333, 0.0, 0.2118], ["C", 0.6667, 0.1667, 0.2118], ["C", 0.8333, 0.5, 0.2118], ["C", 0.0, 0.8333, 0.2118], ["C", 0.0, 0.3333, 0.2118], ["H", 0.1667, 0.6667, 0.233], ["H", 0.3333, 0.0, 0.233], ["H", 0.1667, 0.1667, 0.233], ["H", 0.3333, 0.5, 0.233], ["H", 0.5, 0.8333, 0.233], ["H", 0.5, 0.3333, 0.233], ["H", 0.6667, 0.6667, 0.233], ["H", 0.8333, 0.0, 0.233], ["H", 0.6667, 0.1667, 0.233], ["H", 0.8333, 0.5, 0.233], ["H", 0.0, 0.8333, 0.233], ["H", 0.0, 0.3333, 0.233], ["Sr", 0.7731, 0.0493, 0.8926], ["O", 0.1086, 0.1913, 0.6255], ["O", 0.2221, 0.1077, 0.8877], ["Mg", 0.1915, 0.2671, 0.897], ["O", 0.8697, 0.7878, 0.8736], ["O", 0.8562, 0.6724, 0.9672], ["O", 0.2583, 0.3032, 0.8191], ["O", 0.8776, 0.5587, 0.8327], ["Mg", 0.0914, 0.8123, 0.7612], ["O", 0.2989, 0.4078, 0.7534], ["Sr", 0.4858, 0.8394, 0.9357], ["O", 0.9856, 0.4652, 0.7763], ["Mg", 0.987, 0.1514, 0.9512], ["O", 0.2183, 0.456, 0.8811], ["Mg", 0.3167, 0.3115, 0.7208], ["Sr", 0.6936, 0.3423, 0.6706], ["Mg", 0.6106, 0.1133, 0.8363], ["O", 0.7521, 0.4751, 0.9149], ["O", 0.4846, 0.5875, 0.8501], ["Sr", 0.3321, 0.164, 0.6712], ["O", 0.4931, 0.9867, 0.5769], ["O", 0.1891, 0.9004, 0.6694], ["O", 0.1437, 0.8476, 0.8517], ["O", 0.2391, 0.6371, 0.6985], ["O", 0.8377, 0.6682, 0.5728], ["Sr", 0.3336, 0.9666, 0.613], ["Mg", 0.7203, 0.7213, 0.6589], ["O", 0.9053, 0.357, 0.6472], ["O", 0.626, 0.944, 0.8512], ["O", 0.4294, 0.0108, 0.8149], ["Sr", 0.3423, 0.7995, 0.8438], ["O", 0.5254, 0.364, 0.7093], ["Sr", 0.0815, 0.6351, 0.6645], ["Mg", 0.2694, 0.4568, 0.8442], ["Mg", 0.1517, 0.1637, 0.5896], ["O", 0.78, 0.8163, 0.823], ["O", 0.009, 0.2098, 0.9153], ["O", 0.6609, 0.8301, 0.9655], ["Mg", 0.6767, 0.7779, 0.8599], ["O", 0.8529, 0.1718, 0.5773], ["Sr", 0.9999, 0.8927, 0.6959], ["O", 0.9948, 0.9926, 0.5752], ["O", 0.6708, 0.8399, 0.5741], ["Sr", 0.147, 0.8975, 0.9498], ["Mg", 0.3523, 0.554, 0.6861], ["Sr", 0.2961, 0.1057, 0.8419], ["Sr", 0.6838, 0.6067, 0.7155], ["Mg", 0.6984, 0.9438, 0.814], ["Sr", 0.7871, 0.7258, 0.7811], ["Sr", 0.5224, 0.2507, 0.9022], ["Sr", 0.6859, 0.1904, 0.6059], ["O", 0.5578, 0.6817, 0.6841], ["Mg", 0.429, 0.5586, 0.8887], ["Mg", 0.0377, 0.6039, 0.8075], ["O", 0.5229, 0.1461, 0.7607], ["O", 0.2684, 0.809, 0.7559], ["Mg", 0.3514, 0.339, 0.9511], ["Sr", 0.1806, 0.5548, 0.7447], ["Mg", 0.6597, 0.158, 0.9525], ["Sr", 0.484, 0.3698, 0.605], ["O", 0.7803, 0.1615, 0.8114], ["Sr", 0.1425, 0.4847, 0.9329], ["Sr", 0.3187, 0.8907, 0.7103], ["Sr", 0.3704, 0.2494, 0.778], ["Mg", 0.9484, 0.7809, 0.8346], ["O", 0.1883, 0.3447, 0.5738], ["O", 0.5823, 0.7536, 0.8995], ["Sr", 0.9935, 0.6661, 0.6029], ["O", 0.67, 0.3292, 0.9679], ["O", 0.2448, 0.3435, 0.6874], ["O", 0.5585, 0.2418, 0.8552], ["O", 0.5941, 0.4704, 0.7888], ["Sr", 0.6797, 0.6563, 0.9333], ["O", 0.2025, 0.5605, 0.8196], ["Mg", 0.8276, 0.4939, 0.9501], ["O", 0.9945, 0.4989, 0.9667], ["O", 0.6599, 0.6815, 0.6227], ["Sr", 0.0364, 0.3009, 0.8011], ["O", 0.5963, 0.9592, 0.6284], ["O", 0.4945, 0.5339, 0.5732], ["O", 0.9252, 0.7722, 0.7385], ["O", 0.9986, 0.4999, 0.5747], ["O", 0.1671, 0.3252, 0.9667], ["O", 0.8273, 0.633, 0.6765], ["O", 0.0218, 0.7806, 0.7963], ["O", 0.8458, 0.9463, 0.6669], ["Sr", 0.0127, 0.2167, 0.6653], ["Sr", 0.0784, 0.4042, 0.608], ["Mg", 0.0866, 0.8986, 0.8851], ["Sr", 0.9319, 0.5862, 0.8814], ["O", 0.4856, 0.0001, 0.9685], ["O", 0.8305, 0.1648, 0.9679], ["O", 0.3895, 0.4007, 0.9146], ["O", 0.6143, 0.0913, 0.9168], ["O", 0.2734, 0.1046, 0.7219], ["Sr", 0.7308, 0.3248, 0.7847], ["Mg", 0.4501, 0.9482, 0.7783], ["Mg", 0.6814, 0.6756, 0.586], ["O", 0.1074, 0.7688, 0.9114], ["Sr", 0.4584, 0.7497, 0.6033], ["O", 0.3238, 0.1592, 0.9669], ["O", 0.5071, 0.2214, 0.6366], ["O", 0.3134, 0.6614, 0.9659], ["O", 0.0026, 0.9968, 0.9676], ["Mg", 0.4997, 0.1873, 0.7249], ["O", 0.5558, 0.8349, 0.7858], ["O", 0.2134, 0.6696, 0.6236], ["Sr", 0.6114, 0.9335, 0.6733], ["O", 0.3262, 0.165, 0.577], ["Sr", 0.6277, 0.4739, 0.8369], ["Sr", 0.8347, 0.9781, 0.6115], ["Sr", 0.4275, 0.5831, 0.7945], ["O", 0.1719, 0.8364, 0.5759], ["O", 0.508, 0.5015, 0.9677], ["O", 0.5468, 0.1004, 0.6952], ["O", 0.6556, 0.3477, 0.5765]]}, "definitions": "The barrier for holes is the channel's valence edge less the insulator's, and that for electrons is the insulator's conduction edge less the channel's. By our own rule, the glass's valence edge passes over one filled level for every 20 anions, which in oxides usually puts it 0.2 to 0.7 eV under the highest, and with nitrogen can put it further. Its conduction edge passes over up to as many empty levels that are spread over fewer than ten atoms.", "run_times": ["r²SCAN and HSE06 on the channel's crystal (8 atoms): 8 s on 16 vCPUs (Intel Xeon).", "melt, quench and vibrations of the glass with PET-MAD, 6 runs (110 atoms): 2,054 to 2,183 s each on 4 vCPUs (AMD EPYC).", "r²SCAN relaxation of the glass in the DFT code, 6 runs (110 atoms): 175 to 475 s each on 16 vCPUs (Intel Xeon).", "levels of the glass in the DFT code, once with HSE06 and twice with dielectric-dependent PBE0, 6 runs (110 atoms): 543 to 768 s each on 16 vCPUs (Intel Xeon).", "melt and quench of the insulator on the channel with PET-MAD, 10 runs (284 atoms): 494 to 1,545 s each on 16 vCPUs (AMD EPYC, Intel Xeon).", "r²SCAN relaxation of the stack in the DFT code, 10 runs (380 atoms): 333 to 2,062 s each on 16 vCPUs (Intel Xeon)."]}